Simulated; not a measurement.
{"formula": "Ag5Ga4Sn", "space_group": "C2/m", "property": "optical response and colour of a metal", "method": {"name": "r²SCAN", "program": "dft", "known_error": "In our tests on 21 metals, its reflectance near 633 nm missed the measured one by 4 percentage points in the median, but by 19 to 28 in copper, TiN and AuAl₂, and in an earlier test by 38 in VN."}, "notes": ["The spectrum is that of independent particles, without local fields or spin–orbit coupling. The free electrons' damping isn't calculated, but taken as 0.1 eV. The transitions between bands are smeared by 0.1 eV, and their lifetimes, which would smooth peaks and dips, are left out.", "A reflectance is a flat surface's at normal incidence, and the colour is that of its mirror reflection in daylight. They and ε are means over polarisations. The film is free-standing and has that mean ε, and the sunlight is AM1.5G. The sphere is far smaller than the wavelength, and a value for a range is a mean over photon energy.", "r²SCAN puts the filled d bands of Ag too high, so any transitions from them begin too low, in a true metal by some tenths of an eV.", "The lowest plasmon is taken as the first energy at which ε₁ rises through zero with an ε₂ under 2, or under 5 if that zero is sharp. The strongest peak of energy loss can lie far higher. Over 8 eV ε₁ often grazes zero, so the plasmon can be many eV wide, and another zero could have counted. Its energy hasn't been tested against measurement.", "The remaining notes are on the crystal's structure and ground state.", "r²SCAN puts grey tin, the reference for Sn, about 0.1 eV per atom too far below white tin, the metal (against the real difference in Mehl et al., arXiv:2010.07168). So a metal's formation energy can be about 0.1 eV too high for each Sn atom, as our fit to measured intermetallics also finds, with a wide scatter. That changes its energy above the hull only where elemental Sn is a competing phase."], "structure": {"cell": {"a": 15.054, "b": 3.056, "c": 8.475, "beta": 110.71}, "sites": [["Ag", "2a", 0, 0, 0], ["Ag", "4i", 0.2148, 0, 0.1172], ["Ag", "4i", 0.3929, 0, 0.707], ["Ga", "4i", 0.2011, 0, 0.5955], ["Ga", "4i", 0.4027, 0, 0.1601], ["Sn", "2c", 0, 0, 0.5]], "relaxed_in": "r²SCAN", "starting_structure": "a calculated one from the Alexandria database"}, "values": {"unscreened_plasma_energy_of_free_electrons_eV": 6.37, "least_unscreened_plasma_energy_over_polarisations_eV": 5.36, "polarisation_of_plasmon_and_onset": "in the direction in which the crystal conducts best", "lowest_plasmon_eV": 10.74, "interband_onset_eV": null, "reflectance_percent": {"450 nm": 82, "550 nm": 84, "633 nm": 85, "650 nm": 85}, "permittivity_at_633_nm": {"ε1": -32, "ε2": 19}, "interband_ε2": {"0.5 eV": 176, "0.75 eV": 123, "1 eV": 78, "1.25 eV": 52, "1.5 eV": 36, "2 eV": 17, "3 eV": 7.1, "5 eV": 3.4}, "plasmonic_quality_−ε1/ε2_at_633_nm": 1.7, "colour_CIELAB": {"L*": 93, "a*": 0, "b*": 2, "C*": 2}, "sunlight_absorbed_by_an_opaque_piece_percent": 16, "daylight_through_a_10_nm_film_percent": 17, "width_of_hyperbolic_range_eV": 0.0, "absorption_of_a_small_sphere_in_water_um2_per_um3": {"400 to 700 nm": 7.6, "700 to 1350 nm": 1.5}, "mean_interband_ε2_from_800_to_2500_nm": 87}, "ground_state": {"method": "r²SCAN", "program": "dft", "energy_above_hull_meV_per_atom": 97, "magnetic_order": "none"}, "notes_on_the_results": {"notes": ["The free electrons' plasma energy is 6.37 eV (7.0 along b, 6.6 at 19° from a and 5.4 at 40° from c). The plasmon is given for light polarised in the direction in which the crystal conducts best. With the transitions between bands, the lowest plasmon lies at 10.74 eV, where that polarisation's ε₁ rises through zero and ε₂, with the free electrons' part, is 1.2.", "For light polarised in the direction in which the crystal conducts best, the ε₂ of the transitions between bands is already over 1 at 0.3 eV, the lowest energy that is looked at, so no onset is given. A clear window, in which it stays under 1 just above the plasmon, is looked for only where the plasmon lies under 5 eV.", "At 633 nm, by axis, ε is −35 + 12i along b, −32 + 17i at 26° from a and −29 + 27i at 47° from c. Depending on the polarisation, the reflectance runs from 79 to 90%, a contrast of 11 points.", "The absorption of a small sphere of it in water has no strong, clear peak between 0.5 and 5 eV, but rises to 156 μm² per μm³ by 5 eV. The sphere's plasmon needs ε₁ near −3.5 and a small ε₂."]}, "run_times": {"this_property": ["r²SCAN single point with independent-particle optics (10 atoms, 375 k-points, 136 bands, k·p interpolation between the k-points): 46 s on 16 vCPUs (AMD EPYC)."]}}